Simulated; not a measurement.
{"formula": "Y7Al2Te2", "space_group": "Imm2", "property": "magnetic ground state among collinear orders", "method": {"name": "r²SCAN", "program": "dft", "known_error": "On metals with no moment on V to Ni or in an f shell in our tests, it told rightly whether a magnet has a net moment or is an antiferromagnet in 4 of 7, gave moments to 7 of 18 that have no magnetic order, and made weak magnets' moments several times too large. Its competing phases and elements may have used one too. Put on one zero, their energies agreed within 0.13 meV per atom in nine of ten, but about one magnetic run in fifty ended in another state."}, "notes": ["The moments are spins alone, and a site's is that within a sphere whose radius is about 0.4 of its atom's shortest bond.", "A label such as Y2 counts that element's sites, in the structure's order.", "The values with spin–orbit coupling rest on a further run, with no atom moved and the spins started along c. All the others leave it out.", "r²SCAN can give a metal moments that are too large, or that the real one lacks, and can choose the wrong order."], "caution": "Some of these results are doubtful; see the notes after them.", "values": {"magnetic_order": "antiferromagnetic", "kind_of_order_is_decided_in_this_method": true, "net_moment_μB_per_formula_unit": 0.0, "site_moments_μB": {"Y2": [0.15, -0.15], "Y3": [0.19, -0.19], "Y4": [0.21, -0.21], "Al": [0.04, -0.04]}, "with_spin_orbit": {"sizes_of_spin_moments_μB": {"Y": {"from": 0.0, "to": 0.21}}}, "without_it_on_the_same_k_points": {"sizes_of_spin_moments_μB": {"Y": {"from": 0.0, "to": 0.21}}}, "list_of_orders": [{"order": "the ground state's order (spins opposed in all of the Y2–Y2 pairs at 3.85 Å, none of the Y3–Y3 pairs at 5.66 Å, all of the Y2–Y3 pairs at 5.85 Å, all of the Y4–Y4 pairs at 6.15 Å and none at 6.18 Å)", "energy_meV_per_magnetic_atom": -7.8}, {"order": "parallel spins (0.2 μB on only 1/7 of the Y)", "energy_meV_per_magnetic_atom": 0.0}, {"order": "parallel spins (0.2 μB on only 4/7 of the Y)", "energy_meV_per_magnetic_atom": 0}]}, "structure": {"cell": {"a": 4.357, "b": 15.123, "c": 9.582}, "sites": [["Y", "2a", 0, 0, 0], ["Y", "4d", 0, 0.1298, 0.4005], ["Y", "4d", 0, 0.3192, 0.6159], ["Y", "4d", 0, 0.3547, 0.2394], ["Al", "4d", 0, 0.2313, 0.9201], ["Te", "2a", 0, 0, 0.658], ["Te", "2b", 0, 0.5, 0.7643]], "relaxed_in": "r²SCAN", "starting_structure": "a calculated one from the Alexandria database"}, "ground_state": {"method": "r²SCAN", "program": "dft", "energy_above_hull_meV_per_atom": 22}, "notes_on_the_results": {"notes": ["By their coarse meshes of k-points, the list's energies can be several meV off.", "Spins are parallel out to 3.73 Å, and opposed in all of the Y2–Y2 pairs at 3.93 Å and in none at 4.36 Å. The spins form (010) layers 2.9 to 4.7 Å apart, two up and two down. The pairs that Te bridges at over 140° are Y–Te–Y at 6.19 Å (152°), all opposed.", "This is the lowest state found from 19 collinear starts. The list's distances and energies, per magnetic atom, are from rougher runs with fewer k-points, on the structure relaxed from parallel spins. With the two compared states relaxed and with the full k-points, this state lies 11.5 meV per magnetic atom below parallel spins. The list leaves out further states, from +1.8 up. The atoms that count as magnetic here are 6/7 of the Y."]}}